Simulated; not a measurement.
{"formula": "Sc2MgAu4Sn", "space_group": "R-3m", "property": "plasma frequency and Fermi velocity", "method": {"name": "r²SCAN", "program": "The DFT code and BoltzTraP2 26.3.1", "known_error": "In our tests on 28 metals, its plasma frequencies missed the measured ones by 13% in the median and were mostly too high, most of all in the magnets Fe and FeSn, at 1.7 and 2.6 times the measured."}, "notes": ["BoltzTraP2 interpolated the bands from 1030 irreducible k-points. The sums over the Fermi surface are at 300 K, without spin–orbit coupling. The plasma frequency is Drude's, unscreened. All electrons are taken to have one mean free path λ, which isn't calculated. Correlations that make electrons heavier are left out."], "values": {"plasma_frequency_eV": 4.25, "rms_fermi_velocity_1e5_m_per_s": 5.37, "resistivity_times_mean_free_path_1e-16_ohm_m2": 15.6, "lowest_plasma_frequency_eV": 4.22, "highest_plasma_frequency_eV": 4.32, "resistivity_times_mean_free_path_along_best_axis_1e-16_ohm_m2": 14.7, "resistivity_times_mean_free_path_along_worst_axis_1e-16_ohm_m2": 16.1}, "structure": {"cell": {"a": 4.727, "c": 23.521}, "sites": [["Sc", "6c", 0, 0, 0.2471], ["Mg", "3a", 0, 0, 0], ["Au", "6c", 0, 0, 0.1172], ["Au", "6c", 0, 0, 0.3669], ["Sn", "3b", 0, 0, 0.5]], "relaxed_in": "r²SCAN", "starting_structure": "a calculated one from the Alexandria database"}, "ground_state": {"method": "r²SCAN", "program": "dft", "energy_above_hull_meV_per_atom": 88, "magnetic_order": "none"}, "notes_on_the_results": {"notes": ["The plasma frequency is 4.22 eV in the ab plane and 4.32 along c, with a root mean square of 4.25. On their own k-mesh, these sums have 0.45 states per eV and atom at the Fermi level.", "The resistivity times λ is 16.1 × 10⁻¹⁶ Ω m² in the ab plane and 14.7 along c, with a harmonic mean of 15.6."]}, "run_times": {"this_property": ["r²SCAN single point with band energies, 2 runs (8 atoms, 338 k-points): 16 s (bands at 58 k-points) and 24 s (bands at 144 k-points) on 4 vCPUs (AMD EPYC).", "r²SCAN single point with band energies, 5 runs (8 atoms, 338 k-points): from 13 s (bands at 396 k-points) to 22 s (bands at 1,030 k-points) on 16 vCPUs (AMD EPYC), summing to 87 s.", "BoltzTraP2, band interpolation and Boltzmann transport, 4 runs (8 atoms, 6 bands): from 8 s (58 irreducible k-points) to 15 s (1,030 irreducible k-points) on 4 vCPUs (AMD EPYC), summing to 42 s.", "Together these used 29 vCPU-minutes."]}}